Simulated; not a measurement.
{"formula": "BaPb2BrF5", "space_group": "P4/nmm", "property": "infrared spectrum", "method": {"name": "r²SCAN, from the harmonic vibrations at Γ and the Born charges", "program": "dft", "known_error": "In our tests of r²SCAN on 200 measured infrared and Raman lines of 41 crystals, half of the frequencies were within 1.6% and nine in ten within 7%, soft ones worst, but no intensity was compared with a measurement."}, "notes": ["By symmetry, the optical modes are 5A1g + 3B1g + 2B2g + 8Eg, seen in Raman spectra alone; 6A2u + 7Eu, seen in infrared spectra alone; and A1u + A2g + 2B1u + B2u, seen in neither.", "Only a few kinds of bond are examined in naming a mode's motion, so it may also stretch others.", "The lines are at their harmonic, transverse frequencies. Stability away from Γ wasn't calculated. Intensities are areas, averaged over directions and for a mole of the formula as it's written. A relative one has the largest as 100, and is null where symmetry forbids the line. Brackets give the direction of the field that is absorbed. Only the main shares of the kinetic energy are given.", "The values leave out spin–orbit coupling.", "The remaining notes are on the crystal's structure and ground state.", "Without spin–orbit coupling, the gap in r²SCAN of a halide of Tl or Pb is typically about 10% too narrow.", "With spin–orbit coupling a gap in r²SCAN is usually too narrow, so it needn't be nearer the real one than the gap without."], "caution": "Some of these results are doubtful; see the notes after them.", "structure": {"origin_choice": 2, "cell": {"a": 5.954, "c": 9.731}, "sites": [["Ba", "2a", 0.75, 0.25, 0], ["Pb", "2c", 0.25, 0.25, 0.2752], ["Pb", "2c", 0.25, 0.25, 0.6795], ["Br", "2b", 0.75, 0.25, 0.5], ["F", "2c", 0.25, 0.25, 0.0387], ["F", "8j", 0.0156, 0.0156, 0.8137]], "relaxed_in": "r²SCAN", "starting_structure": "a calculated one from the Materials Project"}, "values": {"infrared_active_lines": 13, "strongest_line_cm-1": 141, "its_intensity_km_per_mol": 819, "total_intensity_km_per_mol": 2747, "highest_polar_longitudinal_frequency_cm-1": 382, "lines": [{"frequency_cm-1": 39, "symmetry": "Eg", "relative_intensity": null, "raman_active": true, "kinetic_energy": "Pb 76%, F 16%"}, {"frequency_cm-1": 53, "symmetry": "Eu (⊥ c)", "relative_intensity": 31, "raman_active": false, "kinetic_energy": "Br 86%"}, {"frequency_cm-1": 59, "symmetry": "Eg", "relative_intensity": null, "raman_active": true, "kinetic_energy": "Pb 48%, Ba 34%, F 17%"}, {"frequency_cm-1": 64, "symmetry": "B1g", "relative_intensity": null, "raman_active": true, "kinetic_energy": "Br 96%"}, {"frequency_cm-1": 66, "symmetry": "A2u (∥ c)", "relative_intensity": 13, "raman_active": false, "kinetic_energy": "Br 83%"}, {"frequency_cm-1": 68, "symmetry": "Eu (⊥ c)", "relative_intensity": 0, "raman_active": false, "kinetic_energy": "Ba 69%, Pb 26%"}, {"frequency_cm-1": 72, "symmetry": "Eg", "relative_intensity": null, "raman_active": true, "kinetic_energy": "Br 94%"}, {"frequency_cm-1": 76, "symmetry": "A1g", "relative_intensity": null, "raman_active": true, "kinetic_energy": "Pb 96%"}, {"frequency_cm-1": 85, "symmetry": "A1g", "relative_intensity": null, "raman_active": true, "kinetic_energy": "Pb 93%"}, {"frequency_cm-1": 86, "symmetry": "A2u (∥ c)", "relative_intensity": 0, "raman_active": false, "kinetic_energy": "Pb 96%"}, {"frequency_cm-1": 94, "symmetry": "B1g", "relative_intensity": null, "raman_active": true, "kinetic_energy": "Ba 97%"}, {"frequency_cm-1": 94, "symmetry": "Eu (⊥ c)", "relative_intensity": 4, "raman_active": false, "kinetic_energy": "Pb 91%"}, {"frequency_cm-1": 110, "symmetry": "Eg", "relative_intensity": null, "raman_active": true, "kinetic_energy": "Pb 60%, F 25%"}, {"frequency_cm-1": 111, "symmetry": "A2g", "relative_intensity": null, "raman_active": false, "kinetic_energy": "F 100%"}, {"frequency_cm-1": 124, "symmetry": "A1u", "relative_intensity": null, "raman_active": false, "kinetic_energy": "F 100%"}, {"frequency_cm-1": 136, "symmetry": "Eg", "relative_intensity": null, "raman_active": true, "kinetic_energy": "F 55%, Ba 42%"}, {"frequency_cm-1": 141, "symmetry": "Eu (⊥ c)", "relative_intensity": 100, "raman_active": false, "kinetic_energy": "F 89%"}, {"frequency_cm-1": 142, "symmetry": "A2u (∥ c)", "relative_intensity": 0, "raman_active": false, "kinetic_energy": "Ba 66%, Pb 31%"}, {"frequency_cm-1": 171, "symmetry": "Eu (⊥ c)", "relative_intensity": 43, "raman_active": false, "kinetic_energy": "F 92%"}, {"frequency_cm-1": 175, "symmetry": "Eg", "relative_intensity": null, "raman_active": true, "kinetic_energy": "F 95%"}, {"frequency_cm-1": 215, "symmetry": "Eu (⊥ c)", "relative_intensity": 3, "raman_active": false, "kinetic_energy": "F 93%"}, {"frequency_cm-1": 220, "symmetry": "B1u", "relative_intensity": null, "raman_active": false, "kinetic_energy": "F 100%"}, {"frequency_cm-1": 229, "symmetry": "B2g", "relative_intensity": null, "raman_active": true, "kinetic_energy": "F 100%", "motion": "stretches Pb–F"}, {"frequency_cm-1": 238, "symmetry": "Eg", "relative_intensity": null, "raman_active": true, "kinetic_energy": "F 93%", "motion": "stretches Pb–F"}, {"frequency_cm-1": 238, "symmetry": "B1g", "relative_intensity": null, "raman_active": true, "kinetic_energy": "F 98%"}, {"frequency_cm-1": 247, "symmetry": "A1g", "relative_intensity": null, "raman_active": true, "kinetic_energy": "F 100%", "motion": "stretches Pb–F"}, {"frequency_cm-1": 251, "symmetry": "A2u (∥ c)", "relative_intensity": 86, "raman_active": false, "kinetic_energy": "F 86%", "motion": "stretches Pb–F"}, {"frequency_cm-1": 276, "symmetry": "B2u", "relative_intensity": null, "raman_active": false, "kinetic_energy": "F 100%"}, {"frequency_cm-1": 281, "symmetry": "B1u", "relative_intensity": null, "raman_active": false, "kinetic_energy": "F 100%", "motion": "stretches Pb–F"}, {"frequency_cm-1": 283, "symmetry": "B2g", "relative_intensity": null, "raman_active": true, "kinetic_energy": "F 100%", "motion": "stretches Pb–F"}, {"frequency_cm-1": 307, "symmetry": "Eg", "relative_intensity": null, "raman_active": true, "kinetic_energy": "F 99%", "motion": "stretches Pb–F"}, {"frequency_cm-1": 310, "symmetry": "Eu (⊥ c)", "relative_intensity": 49, "raman_active": false, "kinetic_energy": "F 99%", "motion": "stretches Pb–F"}, {"frequency_cm-1": 313, "symmetry": "A2u (∥ c)", "relative_intensity": 5, "raman_active": false, "kinetic_energy": "F 99%", "motion": "stretches Pb–F"}, {"frequency_cm-1": 354, "symmetry": "A1g", "relative_intensity": null, "raman_active": true, "kinetic_energy": "F 90%", "motion": "stretches Pb–F"}, {"frequency_cm-1": 378, "symmetry": "A1g", "relative_intensity": null, "raman_active": true, "kinetic_energy": "F 98%", "motion": "stretches Pb–F"}, {"frequency_cm-1": 380, "symmetry": "A2u (∥ c)", "relative_intensity": 0, "raman_active": false, "kinetic_energy": "F 98%", "motion": "stretches Pb–F"}]}, "ground_state": {"method": "r²SCAN", "program": "dft", "energy_above_hull_meV_per_atom": 0, "magnetic_order": "none"}, "notes_on_the_results": {"notes": ["The second strongest line, at 251 cm⁻¹, is 86% as strong as the strongest, so a small error could make them change places.", "The Born charges, as means over directions and each element's atoms, are 2.90 for Ba, 3.30 for Pb, −1.62 for Br and −1.58 for F. A line's dipole needn't follow from the mean Born charges, since their principal values run from −1.84 to −1.17 for Br and from −2.39 to −0.97 for F."]}, "run_times": {"this_property": ["r²SCAN DFPT Γ-point phonons, permittivity and Born charges with their ground state (18 atoms, 36 k-points, further k-points of its own for the field's response): 43 s on 16 vCPUs (AMD EPYC)."]}}